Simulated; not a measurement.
{"material": "amorphous SiO₂/largely crystalline HfO₂ with an oxide layer of 50% Ag and 50% Lu, at 10.9×10¹⁴ cations/cm²", "family": "thinner and thicker dipole layers between amorphous silica and largely crystalline hafnia", "design": {"dopant": "Lu", "codopant": "Ag", "share": 50, "cations": 12}, "added_cations_1e14_per_cm2": {"Ag": 5.44, "Lu": 5.44}, "method": "Learned potentials made this structure. NEP89 quenched the two films, and PET-MAD relaxed them, and then, with every mass set to 25 u, melted the middle of the stack at 5000 K, held it at 3200 K for 4.5 ps, cooled it to 1400 K in 9 ps and then to 100 K, and relaxed it. r²SCAN at 500 eV (PAW, Γ point, dipole correction) then relaxed it for up to 12 steps, towards 0.12 eV/Å. Atoms tagged 0 stayed where the potentials put them, and those tagged 2 moved as one body. The undoped stacks' and crystalline oxides' values were calculated beforehand in the DFT code, with the same PAW files. A threshold shift is the vacuum step of a blank, which is the same stack with a layer of HfO₂, less this stack's. The blank's layer has as many cations as this one. What HSE06 adds to the blank is taken from a blank with eight. No cell was tested for whether bonds still join the silica to the hafnia.", "check_against_measurements": "At this dose the method failed its check. With La, Al and Y, mean shifts from the blank were 0.37 V off, where predicting no shift gives 0.29, though the three came out in the measured order. From the stack with no layer, which wasn't the check's zero, they were 0.20 V off. The measured values were interpolated or scaled from other doses, and the other elements and quantities are unchecked at this one. No measured shift was compared for Ag. No measured shift was compared for Lu.", "limits": "There is no silicon channel, gate metal or fixed charge, and the layer was put at the interface by hand. The potentials have no explicit long-range electrostatics. PET-MAD's energies favour large dipoles more than r²SCAN's do, so it probably exaggerates differences between layers. The slab's free faces can set its gap. The melt's height is fixed by an assumed volume for each oxide, which the added thickness mostly repeats.", "note": "This is one small glass. Its step scatters from glass to glass by 0.6 to 1.2 V, depending on the layer, so only the mean of many is a prediction. A state's shares are as the DFT code divides it among the atoms, and another division would give other shares.", "zero_of_the_shifts": "The blank only adds HfO₂ to HfO₂, which should shift nothing, yet its vacuum step lies 0.41 ± 0.05 V from that of the stack with no layer, for an unknown cause. So the zero of these shifts is unsure by about that much, and those from the blank were mostly more negative than the measured ones.", "threshold_shift_of_all_cells_V": {"mean": -1.001, "standard_error": 0.092, "cells": 122, "mean_from_the_stack_with_no_layer": -0.573}, "r2SCAN": {"vacuum_step_hafnia_less_silica_eV": -0.509, "slab_gap_eV": 1.83, "highest_filled_state_shares": {"O": 0.41, "Si": 0.01, "Hf": 0.02, "Ag": 0.55, "Lu": 0.01}, "lowest_empty_state_shares": {"O": 0.42, "Si": 0.02, "Hf": 0.05, "Ag": 0.49, "Lu": 0.02}, "threshold_shift_V": -0.548, "largest_force_left_eV_per_angstrom": 1.277, "dopants": {"Ag": {"effective_coordination_number": 3.48, "oxygen_bond_angstrom": 2.327, "share_of_its_oxygens_on_Si": 0.29, "share_of_its_oxygens_on_Hf": 0.65}, "Lu": {"effective_coordination_number": 4.81, "oxygen_bond_angstrom": 2.178, "share_of_its_oxygens_on_Si": 0.21, "share_of_its_oxygens_on_Hf": 0.75}}, "Si_O_Si_bridges": 45, "oxygens_on_one_Si": 6, "O_O_bonds": 0}, "structure_from_the_learned_potentials": {"cell_angstrom": [10.5, 10.5, 30.0], "elements": "O Si O O Si O O O Si O O O Si Si O O Si O O Si Si Si O O O O O O O Si Si O O Si O Si Si O Si O O O O O O O Si O O Si O Si O Si O Si O O O Si O O O Si O O Si Si O O O O O O Hf O O Hf O Hf O Hf O O Hf O O O O O O Hf O O Hf Hf O O Hf O Hf O O O O O O Hf Hf Hf O Hf O Hf Hf O Hf O O O O Hf O O O Hf Hf O O Hf O O O Hf O O Hf O O O Hf O O O Ag O O O O O O Ag Ag Lu O Ag O Lu Lu Ag Ag Lu Lu Lu O O O O", "tags": "111010011110011110000000011011011100110100001000111110100110100100001011222122221211212122112121111122112111112221121122112212211222121112221221111111111111111111111111", "positions_angstrom": [[0.619, 8.94, 12.46], [9.767, 9.802, 12.191], [5.931, 6.091, 9.291], [5.727, 4.44, 7.471], [6.118, 8.193, 11.142], [9.86, 3.636, 6.071], [4.069, 10.345, 7.81], [7.532, 7.728, 10.454], [0.719, 1.909, 11.994], [6.787, 3.77, 9.768], [6.328, 9.802, 11.266], [3.89, 1.062, 5.467], [5.192, 7.603, 6.255], [6.049, 0.858, 11.04], [0.695, 5.235, 10.448], [3.152, 5.897, 9.415], [1.559, 6.291, 9.523], [2.062, 2.992, 5.82], [9.553, 6.292, 6.229], [6.739, 4.906, 8.628], [4.602, 10.347, 6.264], [10.162, 10.208, 6.697], [0.714, 2.523, 8.007], [4.682, 3.587, 5.383], [3.867, 2.398, 7.726], [7.996, 7.65, 15.003], [2.212, 1.488, 12.452], [0.279, 1.008, 5.9], [8.858, 2.189, 9.266], [8.496, 8.656, 9.544], [3.622, 2.554, 6.106], [9.782, 5.887, 12.733], [4.759, 1.154, 12.007], [8.323, 9.213, 14.831], [6.201, 0.14, 6.432], [4.479, 6.776, 9.099], [1.993, 8.314, 11.793], [0.614, 1.678, 10.414], [4.22, 1.172, 8.752], [3.143, 1.089, 9.96], [7.399, 4.626, 5.495], [4.439, 8.884, 5.557], [8.222, 4.952, 7.942], [5.248, 6.187, 5.46], [5.658, 1.199, 9.49], [1.017, 6.368, 7.936], [5.783, 4.693, 5.878], [9.318, 7.638, 8.565], [4.619, 8.737, 18.573], [10.248, 4.752, 11.712], [3.678, 10.454, 15.99], [3.276, 0.68, 11.526], [10.132, 0.869, 12.608], [8.778, 4.847, 6.395], [8.607, 9.408, 13.215], [7.301, 9.563, 6.934], [8.658, 9.953, 6.156], [2.657, 7.243, 12.776], [1.556, 7.725, 10.319], [10.303, 7.266, 7.32], [7.32, 1.801, 11.388], [10.142, 0.188, 8.251], [4.367, 7.405, 7.625], [7.987, 2.926, 10.406], [7.586, 9.566, 8.537], [0.325, 8.695, 6.666], [10.347, 1.604, 9.018], [0.586, 2.57, 6.392], [8.892, 3.999, 11.199], [6.732, 8.081, 6.532], [9.332, 9.576, 10.63], [4.754, 7.935, 10.246], [8.743, 9.389, 22.603], [5.243, 6.666, 22.802], [1.744, 8.14, 24.188], [7.117, 5.898, 16.995], [3.485, 1.744, 24.612], [10.49, 0.304, 23.082], [5.236, 4.136, 22.605], [10.49, 5.552, 23.088], [10.469, 5.435, 21.036], [5.245, 8.139, 24.192], [5.347, 5.491, 18.729], [8.534, 4.406, 14.894], [6.991, 0.302, 23.089], [1.802, 6.749, 18.248], [6.989, 1.742, 24.617], [0.277, 8.121, 20.006], [10.493, 9.435, 24.555], [1.741, 6.665, 22.8], [3.424, 5.413, 21.009], [8.646, 4.054, 20.53], [1.74, 1.416, 22.796], [4.074, 2.811, 20.208], [8.737, 2.888, 24.193], [1.65, 9.714, 20.256], [3.742, 10.478, 20.852], [9.645, 9.599, 15.732], [5.238, 5.084, 16.417], [6.999, 5.495, 20.945], [1.738, 2.888, 24.189], [6.996, 9.435, 24.565], [1.748, 9.472, 18.231], [8.688, 5.238, 18.945], [3.493, 6.996, 24.612], [6.853, 3.082, 20.237], [10.35, 5.76, 16.742], [5.172, 4.452, 20.426], [8.675, 4.648, 16.841], [3.27, 8.722, 16.953], [10.49, 1.741, 24.613], [3.491, 5.553, 23.087], [8.742, 6.666, 22.801], [1.607, 4.879, 17.308], [4.764, 8.687, 20.545], [8.74, 1.419, 22.799], [1.606, 6.389, 20.217], [5.683, 5.47, 14.458], [3.495, 9.438, 24.563], [10.494, 6.993, 24.616], [0.507, 3.452, 12.483], [8.721, 9.42, 20.256], [5.248, 9.386, 22.607], [5.241, 1.415, 22.803], [6.695, 8.055, 20.37], [8.744, 8.139, 24.189], [6.99, 5.551, 23.09], [10.417, 10.472, 21.04], [2.905, 7.98, 20.612], [3.49, 0.302, 23.086], [6.981, 4.184, 24.566], [1.747, 9.387, 22.602], [10.131, 2.77, 20.225], [5.237, 2.89, 24.191], [0.938, 2.879, 17.026], [7.146, 0.108, 20.901], [10.376, 1.778, 18.543], [8.732, 4.138, 22.608], [6.995, 6.992, 24.617], [1.738, 4.137, 22.606], [7.176, 6.572, 19.05], [10.483, 4.184, 24.562], [3.486, 4.187, 24.563], [1.736, 4.448, 19.23], [1.32, 10.339, 15.152], [4.552, 7.488, 15.974], [5.598, 0.864, 18.022], [3.243, 4.943, 16.28], [1.65, 1.268, 19.485], [1.629, 8.108, 15.917], [8.776, 2.8, 17.646], [6.523, 8.746, 17.178], [10.496, 3.109, 14.978], [7.725, 6.019, 13.779], [8.493, 8.083, 18.548], [3.202, 1.318, 17.889], [3.003, 9.604, 11.687], [1.976, 3.016, 20.7], [0.115, 8.1, 17.588], [8.774, 1.112, 16.3], [0.584, 6.898, 14.36], [5.534, 1.118, 16.044], [5.65, 1.336, 19.989], [4.443, 7.067, 13.932], [6.044, 7.462, 12.579], [7.092, 10.218, 15.31], [5.651, 3.208, 16.274], [9.356, 0.08, 18.706]]}, "structure_after_r2SCAN": {"cell_angstrom": [10.5, 10.5, 30.0], "elements": "O Si O O Si O O O Si O O O Si Si O O Si O O Si Si Si O O O O O O O Si Si O O Si O Si Si O Si O O O O O O O Si O O Si O Si O Si O Si O O O Si O O O Si O O Si Si O O O O O O Hf O O Hf O Hf O Hf O O Hf O O O O O O Hf O O Hf Hf O O Hf O Hf O O O O O O Hf Hf Hf O Hf O Hf Hf O Hf O O O O Hf O O O Hf Hf O O Hf O O O Hf O O Hf O O O Hf O O O Ag O O O O O O Ag Ag Lu O Ag O Lu Lu Ag Ag Lu Lu Lu O O O O", "tags": "111010011110011110000000011011011100110100001000111110100110100100001011222122221211212122112121111122112111112221121122112212211222121112221221111111111111111111111111", "positions_angstrom": [[0.69, 9.038, 12.324], [9.798, 9.818, 12.094], [5.927, 6.083, 9.291], [5.727, 4.44, 7.471], [6.117, 8.168, 11.144], [9.86, 3.636, 6.071], [4.069, 10.345, 7.81], [7.529, 7.739, 10.435], [0.73, 1.943, 11.968], [6.766, 3.743, 9.742], [6.31, 9.779, 11.31], [3.89, 1.062, 5.467], [5.192, 7.603, 6.255], [6.05, 0.828, 11.048], [0.673, 5.339, 10.447], [3.151, 5.901, 9.421], [1.565, 6.338, 9.504], [2.062, 2.992, 5.82], [9.553, 6.292, 6.229], [6.739, 4.906, 8.628], [4.602, 10.347, 6.264], [10.162, 10.208, 6.697], [0.714, 2.523, 8.007], [4.682, 3.587, 5.383], [3.867, 2.398, 7.726], [7.788, 7.651, 14.914], [2.203, 1.476, 12.438], [0.279, 1.008, 5.9], [8.83, 2.141, 9.197], [8.495, 8.657, 9.532], [3.622, 2.554, 6.106], [9.579, 5.797, 12.652], [4.764, 1.17, 12.016], [8.231, 9.174, 14.634], [6.201, 0.14, 6.432], [4.479, 6.776, 9.099], [2.025, 8.365, 11.649], [0.612, 1.626, 10.403], [4.22, 1.172, 8.752], [3.143, 1.136, 9.954], [7.399, 4.626, 5.495], [4.439, 8.884, 5.557], [8.222, 4.952, 7.942], [5.248, 6.187, 5.46], [5.653, 1.162, 9.497], [1.017, 6.368, 7.936], [5.783, 4.693, 5.878], [9.318, 7.638, 8.565], [4.378, 8.558, 18.196], [10.211, 4.731, 11.643], [3.359, 10.084, 15.637], [3.284, 0.702, 11.511], [10.099, 0.909, 12.576], [8.778, 4.847, 6.395], [8.654, 9.292, 13.051], [7.301, 9.563, 6.934], [8.658, 9.953, 6.156], [2.613, 7.173, 12.514], [1.574, 7.838, 10.158], [10.303, 7.266, 7.32], [7.329, 1.772, 11.362], [10.142, 0.188, 8.251], [4.367, 7.405, 7.625], [7.97, 2.878, 10.345], [7.586, 9.566, 8.537], [0.325, 8.695, 6.666], [10.347, 1.604, 9.018], [0.586, 2.57, 6.392], [8.934, 3.924, 11.065], [6.732, 8.081, 6.532], [9.347, 9.619, 10.549], [4.768, 7.952, 10.21], [8.517, 9.076, 22.097], [5.017, 6.353, 22.296], [1.518, 7.827, 23.682], [7.114, 5.388, 16.509], [3.259, 1.432, 24.106], [10.264, -0.009, 22.576], [5.01, 3.824, 22.099], [10.264, 5.24, 22.582], [10.373, 5.148, 20.555], [5.019, 7.826, 23.686], [5.182, 5.176, 18.216], [8.491, 3.932, 14.742], [6.765, -0.011, 22.583], [1.897, 6.624, 17.715], [6.763, 1.429, 24.111], [0.121, 7.81, 19.473], [10.267, 9.122, 24.049], [1.515, 6.353, 22.294], [3.195, 5.045, 20.503], [8.351, 3.624, 19.95], [1.514, 1.103, 22.29], [3.833, 2.513, 19.529], [8.511, 2.576, 23.687], [1.465, 9.442, 19.799], [3.518, 10.196, 20.367], [9.515, 9.522, 15.586], [5.079, 4.698, 16.066], [6.778, 5.135, 20.419], [1.512, 2.575, 23.683], [6.77, 9.123, 24.059], [1.493, 9.253, 17.786], [8.617, 5.112, 18.629], [3.267, 6.683, 24.106], [6.515, 2.686, 19.869], [10.149, 5.768, 16.437], [4.953, 4.093, 19.93], [8.791, 4.227, 16.668], [2.997, 8.23, 16.667], [10.264, 1.428, 24.107], [3.265, 5.24, 22.581], [8.516, 6.353, 22.295], [1.428, 4.83, 16.772], [4.579, 8.366, 20.132], [8.514, 1.106, 22.293], [1.412, 6.149, 19.733], [5.584, 5.148, 14.155], [3.269, 9.125, 24.057], [10.268, 6.68, 24.11], [0.553, 3.491, 12.368], [8.451, 9.13, 19.816], [5.022, 9.074, 22.101], [5.015, 1.102, 22.297], [6.482, 7.682, 19.929], [8.518, 7.827, 23.683], [6.764, 5.238, 22.584], [10.202, 10.157, 20.525], [2.726, 7.68, 20.195], [3.264, -0.011, 22.58], [6.755, 3.871, 24.06], [1.521, 9.074, 22.096], [10.047, 2.502, 19.979], [5.011, 2.577, 23.685], [0.061, 3.064, 16.682], [6.833, -0.242, 20.394], [10.118, 1.544, 18.251], [8.506, 3.826, 22.102], [6.769, 6.679, 24.111], [1.512, 3.824, 22.1], [7.007, 6.259, 18.572], [10.257, 3.871, 24.056], [3.26, 3.874, 24.057], [1.533, 4.294, 18.645], [1.104, 10.228, 15.058], [4.42, 7.147, 15.729], [5.613, 0.419, 17.415], [3.069, 4.687, 15.731], [1.445, 1.056, 19.005], [1.429, 7.871, 15.448], [8.331, 2.665, 18.039], [6.343, 8.592, 16.908], [9.727, 1.947, 14.685], [7.641, 5.757, 13.974], [8.264, 7.848, 18.116], [2.661, 1.026, 17.212], [3.079, 9.616, 11.63], [1.765, 2.892, 20.175], [-0.176, 7.916, 17.12], [7.796, 0.957, 16.641], [0.419, 6.766, 13.988], [5.15, 0.769, 15.466], [5.337, 0.959, 19.388], [4.333, 6.763, 13.691], [5.996, 7.365, 12.523], [6.996, 10.243, 14.86], [5.25, 2.799, 15.892], [9.036, -0.121, 18.315]]}, "run_times": ["melt and quench of 2 cells with the learned potential PET-MAD, 64 runs (168 atoms): 2,308 to 5,326 s each on 4 vCPUs (AMD EPYC, Intel Xeon).", "r²SCAN relaxation, 125 runs (168 atoms): 147 to 1,434 s each on 16 vCPUs (AMD EPYC, Intel Xeon).", "HSE06 single point, 4 runs (168 atoms): 546 to 1,213 s each on 16 vCPUs (AMD EPYC, Intel Xeon)."]}